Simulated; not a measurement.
{"property": "capture of carriers at a defect's level", "host": "monoclinic HfO₂", "formula": "HfO2", "space_group": "P2_1/c", "defect": "C on a site of O next to Ca on a site of Hf", "symbol": "C_O–Ca_Hf", "level": "(+1/0)", "lies_on": "site 2 of O's 2 kinds (3 Hf at a mean 2.08 Å in the crystal)", "method": "Every value is calculated by DFT, and not measured, in our plane-wave PAW DFT code. Each is under its method's name: the screened hybrid HSE06; DD-r²SCAN, which is r²SCAN with a share of 1/ε∞ = 0.22 of unscreened exact exchange; the middle-range hybrid HISS; or plain r²SCAN, whose gap is too narrow. The cell has 144 sites, on r²SCAN's lattice, with one mean-value k-point and smooth cutoffs centred on 510 eV (HSE06 and HISS) and 540 eV (DD-r²SCAN and r²SCAN). Each charge's start came from a search of many sites, shapes and spins in r²SCAN and HSE06, on an earlier build. HSE06 relaxed those starts. To find two states that a downhill path joins, one charge's structure is then given the other charge and relaxed. Each method relaxed both states at those spins, and followed each along the line through the minima, with closed shells kept unpolarised. Lower electronic states were searched for at both minima's structures, and not at the other points. The points take a looser SCF tolerance than the default, which moved a test's energy by under 0.2 meV. Where the carrier leaves its orbital on the defect, the difference of the two curves is extended as a straight line. Levels have Kumagai and Oba's correction (Phys. Rev. B 89, 195205), and count from that method's own band edges. The ions beyond the cell are added, as a second vibration that a point charge displaces, to the relaxation energies, Huang–Rhys factors, light, barriers and cross-sections. Cross-sections follow Alkauskas, Yan and Van de Walle (Phys. Rev. B 90, 075202), on each method's anharmonic curves. All take HSE06's electron–phonon coupling with the bands within 26 meV of the edge, uncorrected for the cell's charge, and a point charge's Sommerfeld factor at HSE06's harmonic mean mass. That analysis is by our own code. There is no spin–orbit coupling, dispersion term, vibrational entropy or narrowing of the gap by vibrations.", "lab_check": {"result": "This kind missed most of the marks that were set before it was compared with measurements. Only its levels passed. The figures are HSE06's, mostly for Si, Ge and GaN, and no gate oxide or silicon nitride was checked.", "levels": "Passed in HSE06 and DD-r²SCAN, and missed in the other two. 55 of 57 were found, and missed by 0.13 eV on average (10% of the gap), and by up to 0.67. DD-r²SCAN's missed by 0.13, HISS's by 0.18 and r²SCAN's by 0.28. Differences within a host missed by 0.14 eV, which is 90% of their mean size, though those over 0.2 eV had the right sign in 93% of pairs. The only three in oxides (Ga₂O₃ and ZnO) were all about 0.4 eV too shallow (34 to 71% of their depth). HSE06's gaps of GaN and AlN are 8% too narrow, and the other hybrids' 5 to 16% too wide. Oxides' gaps may be further off.", "relaxation_energies": "Missed. 20 were too large by 0.17 eV on average (53% of the measured mean), as an offset and not a factor, and the other hybrids' were larger still. In GaN about 0.07 eV of that comes from how the measured ones are defined. Changes within a host were good to 28%, and those over 0.1 eV had the right sign in 96% of pairs. Ten phonon energies were 37% too low, largely as they leave out the ions beyond the cell.", "light": "Missed. All 16 energies were too low, by 0.45 eV on average (17%; DD-r²SCAN's missed by 12% and HISS's by 11%) and by up to 1.3 in ZnO, though changes over 0.2 eV within a host all had the right sign. Ten widths in GaN were within 11% on average, but their order was unreliable.", "cross_sections": "Missed badly. 30 of 44 got a value. The 16 that release under three times their relaxation energy were off by a median factor of 10, and by up to 10⁵. The other 14 were off by a median factor of about 6,000, and by up to 10¹⁰ or more, nearly all too low, as were all 7 at attractive centres.", "barriers": "Missed. The cross-sections' own had a value for only 11, which missed by 0.02 eV on average, or as much as their size. Of the 16 classical barriers on the curves, 8 were under 0.1 eV, and the rest were 0.12 to 2.3 eV. So a high barrier or a small cross-section here doesn't show that the real capture is slow."}, "known_error": "A random sample, of 69 levels of 25 defects, was repeated in HSE06 in a cell about twice as large, at one k-point. In gaps over 2 eV the levels moved by 0.3% of the gap on average, the relaxation energies by 1.5% of their mean and the barriers by 5% of theirs. In narrower gaps those were 1.3%, 7% and 27%, the last mostly in a few cases. Cross-sections typically moved under twofold, but at worst by over 10⁵ (in Ge). By the later, fuller set of those repeats, about one in nine distances between the minima, and one in seven Huang–Rhys factors, moved by 10% or more. Searching 26 crossings in all coordinates changed their barriers by about 20% of their mean, and lowered 5 by over 0.1 eV. In a small cell, VASP's HSE06 repeated 172 sums of the two relaxation energies to 0.3% of their mean in the wider gaps, and to 0.5% in the narrower. In one more it ended in another electronic state, and was 55% higher. A barrier that rests on an extended curve is rough. Searching 61 defects again, with three times the random moves, found a lower state at 7 of their 183 stable charges (4%).", "definitions": "Q is the mass-weighted distance along the straight line from the higher charge's minimum (x = 0) to the lower's (x = 1). A charge's relaxation energy is its energy at the other's structure above its own minimum. Its phonon energy is from the cell's curvature along Q about that minimum, and its Huang–Rhys factor counts the phonons in its relaxation. A barrier on the curves is the least classical energy at which the two states meet, with the carrier at its band's edge. Tunnelling or a crossing off the line can make a real activation energy far lower, and a repulsive centre's field adds to it. Marcus's is (released − λ)²/4λ, for the mean relaxation energy λ, where the two are within twofold. A capture is inverted if it releases more than the final charge's relaxation energy. Light's energies are vertical ones, between the level and that band's edge. They're given where they lie in the gap and both charges keep the carrier on the defect, and don't show that it glows. A width is at half height, for a Gaussian. It takes one vibration along the line for all those in the cell, and so is narrower than they would give wherever soft and stiff ones both take part. A cross-section is for direct capture by many phonons alone, into one final structure, and is the coefficient over √(3kT/m), with the density-of-states mass. It leaves out capture through excited or hydrogen-like states, other vibrations, Auger capture and light, so a real one can be far larger. The carrier is taken to be in its band, though many oxides trap holes by themselves. A host's atom between the sites, with an empty site beside it, has sometimes just swung aside by about 1 Å, with its bonds whole. A small v is a vacancy.", "notes_with_values_in_HSE06_unless_they_name_another_method": ["In this host HSE06 traps a hole with no defect, about 0.11 eV from its band's edge. So a defect binds one only by as much as its level is deeper than that.", "Some of these results are doubtful; see the notes after them."], "band_gap_eV": {"HSE06": 5.72, "DD-r²SCAN": 6.58, "HISS": 6.58, "r²SCAN": 4.59}, "level_above_valence_band_eV": {"HSE06": 3.15, "DD-r²SCAN": 3.47, "HISS": 3.62, "r²SCAN": 2.37}, "distance_between_the_minima_u½Å": {"HSE06": 3.9, "DD-r²SCAN": 3.85, "HISS": 3.72, "r²SCAN": 4.03}, "longest_move_of_an_atom_Å": {"HSE06": 0.42, "DD-r²SCAN": 0.43, "HISS": 0.42, "r²SCAN": 0.44}, "part_of_each_relaxation_energy_from_ions_beyond_the_cell_eV": 0.28, "states": [{"charge": 1, "net_spin_μB": 1, "structure_in_HSE06": "One O lies between the sites, with 1 C at 1.22 Å, 1 Hf at 2.24 Å, 1 Ca at 2.38 Å and 4 O at 2.53 to 2.87 Å. One C lies 0.93 Å from a 3-fold site of O, with 1 O at 1.22 Å, 2 Hf at 2.35 to 2.46 Å and 1 Ca at 2.54 Å. One Ca lies on a 7-fold site of Hf, with 6 O at 2.13 to 2.38 Å and 1 C at 2.54 Å. A 3-fold site of O is empty, 1.04 Å from the O, 2.18 Å from the C and 2.25 Å from the Ca.", "relaxation_energy_eV": {"HSE06": 1.46, "DD-r²SCAN": 1.51, "HISS": 1.55, "r²SCAN": 1.39}, "phonon_energy_meV": {"HSE06": 27, "DD-r²SCAN": 28, "HISS": 29, "r²SCAN": 26}, "Huang_Rhys_factor": {"HSE06": 47.0, "DD-r²SCAN": 48.0, "HISS": 48.0, "r²SCAN": 45.0}}, {"charge": 0, "net_spin_μB": 2, "structure_in_HSE06": "One C lies between the sites, with 1 O at 1.32 Å, 3 Hf at 2.34 to 2.76 Å and 1 Ca at 2.42 Å. One Ca lies on a 7-fold site of Hf, with 6 O at 2.15 to 2.36 Å and 1 C at 2.42 Å. A 3-fold site of O is empty, 1.10 Å from the C and 2.32 Å from the Ca. Those two atoms are 2.42 Å apart. Of the host's other atoms, these have drawn apart: Hf–O from 2.14 to 2.81 Å.", "relaxation_energy_eV": {"HSE06": 1.54, "DD-r²SCAN": 1.57, "HISS": 1.58, "r²SCAN": 1.52}, "phonon_energy_meV": {"HSE06": 27, "DD-r²SCAN": 28, "HISS": 29, "r²SCAN": 26}, "Huang_Rhys_factor": {"HSE06": 50.0, "DD-r²SCAN": 50.0, "HISS": 49.0, "r²SCAN": 51.0}}], "electron_capture": {"reaction": "C_O–Ca_Hf(+1) + e⁻ → C_O–Ca_Hf(0)", "centre": "attractive", "energy_released_eV": {"HSE06": 2.57, "DD-r²SCAN": 3.11, "HISS": 2.95, "r²SCAN": 2.22}, "barrier_rests_on_an_extended_curve_in": "r²SCAN", "Marcus's_barrier_eV": {"HSE06": 0.19, "DD-r²SCAN": 0.4, "HISS": 0.31, "r²SCAN": 0.1}, "emitted_light_eV": {"HSE06": 1.03, "DD-r²SCAN": 1.54, "HISS": 1.37, "r²SCAN": 0.69}, "its_width_at_0_K_eV": {"HSE06": 0.54, "DD-r²SCAN": 0.54, "HISS": 0.56, "r²SCAN": 0.52}, "absorbed_light_that_frees_the_carrier_eV": {"HSE06": 4.03, "DD-r²SCAN": 4.63, "HISS": 4.5, "r²SCAN": 3.6}, "doubts_on_the_cross_section": "An attractive centre often captures much faster through its hydrogen-like states.", "direct_multiphonon_cross_section_at_300_K_cm²": {"HSE06": 2.6e-16, "DD-r²SCAN": 3.6e-19, "HISS": 6.6e-18, "r²SCAN": 7.7e-15}, "its_range_among_the_hybrids_in_decades": 2.9, "in_HSE06": {"coupling_eV_per_u½Å": 0.016, "coupling_taken_at": "C_O–Ca_Hf(0)", "Sommerfeld_factor_at_300_K": 10.0, "coefficient_at_300_K_cm³_per_s": 2.5e-09, "cross_section_cm²": {"150 K": 1.3e-16, "450 K": 5.7e-16}, "its_activation_energy_near_300_K_eV": 0.04}}, "hole_capture": {"reaction": "C_O–Ca_Hf(0) + h⁺ → C_O–Ca_Hf(+1)", "centre": "neutral", "energy_released_eV": {"HSE06": 3.15, "DD-r²SCAN": 3.47, "HISS": 3.62, "r²SCAN": 2.37}, "barrier_rests_on_an_extended_curve_in": "HSE06, DD-r²SCAN, HISS and r²SCAN", "Marcus's_barrier_eV": {"HSE06": 0.45, "DD-r²SCAN": 0.6, "HISS": 0.68, "r²SCAN": 0.14}, "emitted_light_eV": {"HSE06": 1.69, "DD-r²SCAN": 1.95, "HISS": 2.07, "r²SCAN": 0.98}, "its_width_at_0_K_eV": {"HSE06": 0.52, "DD-r²SCAN": 0.53, "HISS": 0.55, "r²SCAN": 0.49}, "absorbed_light_that_frees_the_carrier_eV": {"HSE06": 4.69, "DD-r²SCAN": 5.04, "HISS": 5.21, "r²SCAN": 3.89}, "direct_multiphonon_cross_section_at_300_K_cm²": {"HSE06": 3.5e-23, "DD-r²SCAN": "under 1e-24", "HISS": "under 1e-24", "r²SCAN": 3.9e-19}, "in_HSE06": {"coupling_eV_per_u½Å": 0.002, "coupling_taken_at": "C_O–Ca_Hf(+1)", "Sommerfeld_factor_at_300_K": 1.0, "coefficient_at_300_K_cm³_per_s": 2.3e-16, "cross_section_cm²": {"150 K": 2.7e-24, "450 K": 4.2e-22}, "its_activation_energy_near_300_K_eV": 0.14}}, "agreement_between_methods": {"the_level_lies": {"in the gap's upper half": "HSE06, DD-r²SCAN, HISS and r²SCAN"}, "the_lower_barrier_on_the_curves_is": {"the electron's": "HSE06, DD-r²SCAN, HISS and r²SCAN"}, "the_electron's_capture_is": {"inverted": "HSE06, DD-r²SCAN, HISS and r²SCAN"}, "the_hole's_capture_is": {"inverted": "HSE06, DD-r²SCAN, HISS and r²SCAN"}, "range_of_λ_among_the_hybrids_as_percent_of_its_mean": 4}, "atoms_in_HSE06": {"orbital_that_takes_the_carrier": "By Löwdin's projections at x = 0.5 and one k-point, which can make like atoms differ, it has 56% on C1 (mostly p), 15% on O1 (mostly p) and 6% on O4 (mostly p), and 1% on the half of the atoms that is furthest from the defect.", "bonds_and_near_distances_that_change_most_Å_from_+1_to_0": ["Hf2–O1 3.195 → 2.813", "Hf1–C1 2.996 → 2.757", "O1–Ca1 2.383 → 2.241", "Hf1–O1 2.237 → 2.119", "C1–Ca1 2.537 → 2.423", "O1–C1 1.221 → 1.315"], "columns": "atom | place at x = 0, in Å from the defect's middle | move to x = 1, in Å | moments at x = 0 and 1, in μB | Bader charges likewise", "nearest_atoms": ["C1 | 0.31 -0.25 1.22 | -0.01 -0.06 -0.24 | 0.45 0.99 | 0.51 -0.05", "Ca1 | -0.96 1.32 -0.32 | -0.01 -0.01 0.01 | 0.01 0.08 | 1.58 1.56", "O1 | 0.34 -0.64 0.06 | 0.03 0.16 -0.39 | 0.20 0.31 | -1.31 -1.31", "O2 | -1.64 2.70 -1.79 | 0.00 0.01 0.00 | 0.00 0.00 | -1.40 -1.40", "O3 | 1.01 2.14 0.12 | -0.03 0.09 0.00 | 0.00 0.02 | -1.36 -1.35", "O4 | 0.44 -2.04 2.54 | -0.09 -0.26 0.21 | 0.01 0.05 | -1.31 -1.35", "O5 | -2.06 2.74 0.99 | -0.02 0.01 0.01 | 0.00 0.00 | -1.40 -1.40", "Hf1 | 2.24 -1.59 -0.65 | -0.07 0.02 0.03 | 0.02 0.06 | 2.75 2.75", "O6 | -1.90 -0.03 -1.93 | -0.06 0.01 -0.02 | 0.00 0.00 | -1.41 -1.41", "Hf2 | -0.51 -1.15 -2.98 | 0.01 0.02 0.05 | 0.00 0.01 | 2.74 2.75", "Hf3 | -1.48 -1.15 2.43 | 0.12 0.01 -0.06 | 0.11 0.15 | 2.70 2.70", "O7 | -2.44 -0.07 0.87 | -0.04 -0.01 -0.02 | 0.01 0.03 | -1.41 -1.41", "O8 | 1.27 -2.06 -2.45 | 0.00 -0.03 -0.02 | 0.00 0.00 | -1.38 -1.37", "Hf4 | 1.77 1.60 1.93 | -0.07 -0.04 -0.05 | 0.08 0.14 | 2.69 2.70"]}, "curves_in_HSE06": {"columns": "x | Q in u½Å | the cell's energy in eV above its own minimum, of C_O–Ca_Hf(+1) | of C_O–Ca_Hf(0). Brackets mark a point that the curve leaves out, as one charge's electrons are changing their state there or before it, and a dash one that wasn't obtained.", "points": ["-1.20 | -4.67 | 2.677 | –", "-0.93 | -3.64 | 1.450 | –", "-0.64 | -2.51 | 0.629 | (3.039)", "-0.33 | -1.29 | 0.156 | 2.118", "0.00 | 0.00 | 0.000 | 1.256", "0.25 | 0.98 | 0.081 | 0.724", "0.50 | 1.95 | 0.314 | 0.326", "0.75 | 2.93 | 0.684 | 0.082", "1.00 | 3.90 | 1.175 | 0.000", "1.33 | 5.18 | 1.971 | 0.140", "1.68 | 6.54 | (3.002) | 0.598", "2.04 | 7.95 | – | 1.400", "2.41 | 9.42 | – | 2.604"]}, "host_crystal": {"primitive_cell_Å": ["5.1136 0.0000 -0.0068", "0.0000 5.1816 0.0000", "-0.8647 0.0000 5.2237"], "supercell_matrix": [[-1, 2, -1], [1, 2, 1], [2, -1, -1]], "nearest_image_Å": 12.4, "means_over_directions_in_r²SCAN": {"optical_permittivity": 4.55, "static_permittivity": 17.6, "mean_longitudinal_optical_phonon_meV": 83}, "masses_of_one_band_and_valley_in_HSE06": {"electron": {"density_of_states": 1.6, "harmonic_mean": 1.3}, "hole": {"density_of_states": 3.1, "harmonic_mean": 2.7}}}, "notes_on_the_results": {"notes_with_values_in_HSE06_unless_they_name_another_method": ["This C_O–Ca_Hf(+1) lies 0.30 eV above the lowest that was found at that charge, and so is metastable. The level between the two charges' lowest states is at 3.44 eV from the valence band's edge.", "In C_O–Ca_Hf(0), C has left its site."]}, "run_times": ["HSE06 relaxation and search for lower electronic states in our DFT code, 4 runs (144 atoms): 38 to 106 s each on one H100.", "HSE06 in our DFT code: both charges' relaxations, the points of both curves, and the searches for lower electronic states (144 atoms): 297 s on one H100.", "HSE06 relaxation of the perfect supercell, and band edges in the primitive cell, in our DFT code (144 atoms): 19 s on one H200.", "HSE06 electron–phonon couplings with the band edges in our DFT code (144 atoms): 200 s on one H100.", "DD-r²SCAN in our DFT code: both charges' relaxations, the points of both curves, and the searches for lower electronic states (144 atoms): 381 s on one H100.", "DD-r²SCAN relaxation of the perfect supercell, and band edges in the primitive cell, in our DFT code (144 atoms): 17 s on one H200.", "HISS in our DFT code: both charges' relaxations, the points of both curves, and the searches for lower electronic states (144 atoms): 446 s on one H100.", "HISS relaxation of the perfect supercell, and band edges in the primitive cell, in our DFT code (144 atoms): 49 s on one H200.", "r²SCAN in our DFT code: both charges' relaxations, the points of both curves, and the searches for lower electronic states (144 atoms): 1,986 s on 32 vCPUs (AMD EPYC 9755).", "r²SCAN relaxation of the perfect supercell, and band edges in the primitive cell, in our DFT code (144 atoms): 20 s on 32 vCPUs (AMD EPYC)."]}